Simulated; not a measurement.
{"formula": "Tl2Ca3Cl8", "space_group": "C2/m", "property": "electric field gradients and quadrupole couplings", "method": {"name": "r²SCAN+rVV10", "program": "dft", "known_error": "In our tests on 74 crystals, 83 quadrupole couplings of various elements lay typically 10% from the measured ones, and within 25% four times in five, though small ones can be far off."}, "notes": ["The gradients are for atoms at rest. Vzz is the tensor's principal value of largest size. A coupling is the size of eQVzz/h, for the isotope's tabulated quadrupole moment Q (Stone, IAEA, INDC(NDS)-0833, 2021). A site's number counts its element's sites in the structure's order.", "Spin–orbit coupling is left out, which can move the gradients at and beside Tl. In our tests it moved some heavy elements' by next to nothing, and Bi's in Bi₂Se₃ by over half.", "We haven't compared a gradient at Tl with measurement, so the known error doesn't cover it.", "The remaining notes are on the crystal's structure and ground state.", "Without spin–orbit coupling, the gap in r²SCAN+rVV10 of a halide of Tl or Pb is typically about 10% too narrow.", "With spin–orbit coupling a gap in r²SCAN+rVV10 is usually too narrow, so it needn't be nearer the real one than the gap without."], "values": {"sites": {"Tl": {"Vzz_1e21_V_per_m2": -4.45, "asymmetry": 0.07}, "Ca1": {"Vzz_1e21_V_per_m2": 1.42, "asymmetry": 0.63, "isotope": "43Ca", "quadrupole_coupling_size_MHz": 1.4, "highest_NQR_line_MHz": 0.288}, "Ca2": {"Vzz_1e21_V_per_m2": 0.83, "asymmetry": 0.1, "isotope": "43Ca", "quadrupole_coupling_size_MHz": 0.818, "highest_NQR_line_MHz": 0.175}, "Cl1": {"Vzz_1e21_V_per_m2": -1.47, "asymmetry": 0.18, "Vzz_axis": "at 82° to its shortest bond (to Ca)", "isotope": "35Cl", "quadrupole_coupling_size_MHz": 2.9, "highest_NQR_line_MHz": 1.46}, "Cl2": {"Vzz_1e21_V_per_m2": -3.29, "asymmetry": 0.21, "Vzz_axis": "at 81° to its shortest bond (to Ca)", "isotope": "35Cl", "quadrupole_coupling_size_MHz": 6.51, "highest_NQR_line_MHz": 3.28}, "Cl3": {"Vzz_1e21_V_per_m2": -2.0, "asymmetry": 0.72, "Vzz_axis": "at 89° to its shortest bond (to Ca)", "isotope": "35Cl", "quadrupole_coupling_size_MHz": 3.96, "highest_NQR_line_MHz": 2.14}}}, "structure": {"cell": {"a": 15.149, "b": 8.149, "c": 7.025, "beta": 108.77}, "sites": [["Tl", "4i", 0.2717, 0, 0.8376], ["Ca", "2a", 0, 0, 0], ["Ca", "4h", 0, 0.2585, 0.5], ["Cl", "4i", 0.1004, 0, 0.4041], ["Cl", "4i", 0.3865, 0, 0.5426], ["Cl", "8j", 0.1045, 0.23, 0.8945]], "relaxed_in": "r²SCAN+rVV10", "starting_structure": "a calculated one from the Alexandria database"}, "ground_state": {"method": "r²SCAN+rVV10", "program": "dft", "energy_above_hull_meV_per_atom": 44, "magnetic_order": "none"}, "notes_on_the_results": {"notes": ["By Löwdin's projections, Cl1's p orbital along the axis of Vzz holds 1.86 electrons, and the two across it 1.84 each on average; Cl2's p orbital along the axis of Vzz holds 1.89 electrons, and the two across it 1.82 each on average; Cl3's p orbital along the axis of Vzz holds 1.86 electrons, and the two across it 1.83 each on average. These counts move charge from anions to cations, so they compare only between sites with like neighbours, and to about 0.03 electron. In our tests an imbalance of under 0.2 electron followed the gradient poorly."]}, "run_times": {"this_property": ["r²SCAN+rVV10 single point with electric field gradients (13 atoms, 120 k-points): 8 s on 16 vCPUs (AMD EPYC).", "r²SCAN+rVV10 single point (13 atoms, 120 k-points): 8 s on 16 vCPUs (AMD EPYC).", "Together these used 4.3 vCPU-minutes."]}}